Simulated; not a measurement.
{"formula": "Ba3Zr2O7", "space_group": "I4/mmm", "property": "point defect", "of": {"defect": "Mn on Zr's site"}, "method": {"name": "HSE06 supercell at one k-point, with the atoms held where r²SCAN left them after a search in PBEsol, and corrected for its size", "program": "VASP 6.6.1, with our DFT code for the band gap and the permittivities, and pydefect 0.10.1 for the correction", "known_error": "Twelve levels of V to Ni in five semiconductors, none an oxide or halide, lay 0.2 eV too near the valence band on average and up to 0.75."}, "notes": ["Charges from +3 to −3 were calculated, in a supercell of 108 atoms whose images lie 12.6 Å apart. There, at one mean-value k-point, away from Γ, VASP relaxed 43 defect structures with PBEsol, and then, with r²SCAN, the best at each charge that the defect held. A relaxation stops, often at its first step in the second functional, once it is predicted to gain under 4 meV more in the first or 8 meV in the second, and that gain is counted. One that runs out of steps may have up to 50 meV left. The size correction (after Kumagai and Oba) uses a static permittivity of 24 to 45 by axis.", "Only the nearest neighbours are listed, so longer bonds may be left out.", "The remaining notes are on the crystal's structure and ground state.", "The gap in r²SCAN is typically 20 to 30% too narrow, by our tests."], "caution": "Some of these results are doubtful; see the notes after them.", "values": {"host_band_gap_eV": 4.68, "stable_charges": [1, 0, -1, -2], "further_charges_may_be_stable": true, "transition_levels": [{"charges": "+1/0", "above_valence_band_eV": 0.27, "below_conduction_band_eV": 4.41}, {"charges": "0/-1", "above_valence_band_eV": 2.12, "below_conduction_band_eV": 2.56}, {"charges": "-1/-2", "above_valence_band_eV": 3.02, "below_conduction_band_eV": 1.66}]}, "structure": {"cell": {"a": 4.204, "c": 21.853}, "sites": [["Ba", "2a", 0, 0, 0], ["Ba", "4e", 0, 0, 0.186], ["Zr", "4e", 0, 0, 0.4027], ["O", "2b", 0, 0, 0.5], ["O", "4e", 0, 0, 0.307], ["O", "8g", 0, 0.5, 0.0962]], "relaxed_in": "r²SCAN", "starting_structure": "a calculated one from the Materials Project"}, "ground_state": {"method": "r²SCAN", "program": "our DFT code", "energy_above_hull_meV_per_atom": 0, "magnetic_order": "none"}, "notes_on_the_results": {"notes": ["VASP then ran HSE06 on eight of the defect's structures and on the perfect cell, with the atoms held. Those are the states that were stable in r²SCAN or might become so, with any other spin that lay lowest in PBEsol but that neither of the two could hold, and the hybrid hasn't tested any other charge. The valence-band top is the perfect cell's highest level, moved by r²SCAN's step from its k-point to the true top, and the gap of 4.7 eV is HSE06's by our DFT code.", "The study in r²SCAN has these doubts. At a charge of +2, but for the move of the valence-band top to HSE06's, holes are bound hardly more deeply than in the perfect crystal, if at all, and may lie on the host. So that charge isn't counted. Whether a charge more positive than +1 is stable isn't known, since that turns on an energy that this method can't give. The hybrid ran only on its structures, so a level beside a charge of +2 isn't settled here either.", "As the Fermi level rises through the gap, the defect's charge goes from +1 to 0, then −1, then −2. (+1/0) lies 0.27 eV above the valence-band top and 4.41 eV below the conduction-band bottom. (0/−1) lies 2.12 eV above the valence-band top and 2.56 eV below the conduction-band bottom. (−1/−2) lies 3.02 eV above the valence-band top and 1.66 eV below the conduction-band bottom.", "Counting from the valence-band top, the study from r²SCAN's energies, in the same gap, has (+2/+1) at 0.47 eV; (+1/0) at 0.73 eV; (0/−1) at 2.80 eV; (−1/−2) at 3.48 eV. Not all of that study's levels are settled.", "At a charge of +1, with four unpaired electrons and 75% of the atoms' spin on one Mn, it has 6 O at 1.91 to 1.98 Å, where Zr had 6 O at 2.09 to 2.13 Å. At a charge of 0, with three unpaired electrons and 95% of the atoms' spin on one Mn, it has 6 O at 1.93 to 2.00 Å, where Zr had 6 O at 2.09 to 2.13 Å. At a charge of −1, with four unpaired electrons and 95% of the atoms' spin on one Mn, it has 6 O at 1.94 to 2.12 Å, where Zr had 6 O at 2.09 to 2.13 Å. At a charge of −2, with five unpaired electrons and 95% of the atoms' spin on one Mn, it has 6 O at 2.16 to 2.23 Å, where Zr had 6 O at 2.09 to 2.13 Å.", "In HSE06 some of the charge is in a band at a charge of −3, so that state is left out.", "At a charge of +1, HSE06 leaves a force of 1.4 eV/Å, net of any in the perfect cell, on an atom, so that state might gain up to some tenths of an eV by relaxing.", "At a charge of +1 and −1 at least one starting structure didn't settle, or rearranged the whole cell, and is left out. Where Mn has a partly filled d or f shell, its levels are less sure, since its structures and spins come from semilocal functionals, and a hybrid too can misplace such a shell.", "In r²SCAN another spin lay about as low at a charge of +1. The hybrid may not have been run with that spin, so such a charge may be more stable than it seems here.", "HSE06 often makes so wide a gap too narrow, by a few tenths of an eV or, in the widest, by over 2 eV, so levels may lie further from one edge or both than is given, and one just inside the true gap may be missed."]}, "run_times": {"this_property": ["Our DFT code, r²SCAN single point (12 atoms, 64 k-points): 7 s on 4 vCPUs (Intel Xeon 6975P-C).", "Our DFT code, HSE06 single point with band energies (12 atoms, 25 k-points, bands at 5 k-points): 49 s on 16 vCPUs (AMD EPYC).", "Our DFT code, r²SCAN single point with band energies (12 atoms, 147 k-points, bands at 4 k-points): 11 s on 4 vCPUs (AMD EPYC).", "Our DFT code, r²SCAN DFPT Γ-point phonons, permittivity and Born charges with their ground state (12 atoms, 64 k-points, further k-points of its own for the field's response): 58 s on 4 vCPUs (AMD EPYC).", "pydefect, finite-size charge corrections, 52 runs: 2 to 6 s each on 4 vCPUs, summing to 2.4 min.", "Its runs, timed or not, include those on the perfect crystal, and the semilocal search for the defect's structures."]}}